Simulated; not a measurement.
{"formula": "HfZrTiIr", "space_group": "Imm2", "property": "magnetic moments under pressure", "method": {"name": "r²SCAN, from cells of slightly less and more volume with the shape and atoms relaxed, at 0 K", "program": "dft", "known_error": "In our tests of r²SCAN on three strongly magnetic metals, the net moment's fall with pressure was within 12% of the measured one in two of them, but three times too small in YFe₂, and in 29 crystals whose d ln m/d ln V was 1 or more, another meta-GGA found no magnetic order in half, and typically differed by a factor of two in the rest."}, "notes": ["The values leave out spin–orbit coupling.", "The remaining notes are on the crystal's structure and ground state.", "r²SCAN can give a metal moments that are too large, or that the real one lacks, and can choose the wrong order."], "structure": {"cell": {"a": 3.344, "b": 4.545, "c": 9.696}, "sites": [["Hf", "2a", 0, 0, 0], ["Zr", "2b", 0, 0.5, 0.2331], ["Ti", "2b", 0, 0.5, 0.7706], ["Ir", "2a", 0, 0, 0.4944]], "relaxed_in": "r²SCAN", "starting_structure": "a calculated one from the Alexandria database"}, "values": {"log_moment_slope_with_log_volume": 3.95, "hydrostatic_bulk_modulus_GPa": 142}, "ground_state": {"method": "r²SCAN", "program": "dft", "energy_above_hull_meV_per_atom": 96, "magnetic_order": "antiferromagnetic"}, "notes_on_the_results": {"notes": ["With 2% less and more volume (steps of 0.02 in ln V), and the shape and atoms relaxed, in the same magnetic order, the pressure changes by +2.93 and −2.74 GPa, which is a bulk modulus of 142 GPa. Each 1% of volume changes a by 0.45%, b by 0.25% and c by 0.30%.", "The integral of the spin density's size, which is 0.24 μB per atom, changes by −8.13% when squeezed and by +7.65% when stretched, so d ln m/d ln V is 3.95."]}, "run_times": {"this_property": ["r²SCAN relaxation in a fixed cell, 8 runs (8 atoms, 616 k-points, spin-polarised): from 56 s (2 steps) to 2.2 min (4 steps) on 16 vCPUs (Intel Xeon), summing to 11 min."]}}